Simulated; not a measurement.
{"formula": "Ag2CuAsO4", "space_group": "P1", "property": "point defect", "of": {"defect": "As on Cu's site"}, "method": {"name": "r²SCAN supercell at one k-point, searched from several starting structures in PBEsol, corrected for its size, and set against HSE06's band edges", "program": "VASP 6.6.1, with our DFT code for the band edges and the permittivity, and pydefect 0.10.1 for the correction", "known_error": "This sort of defect wasn't checked systematically, but donors' levels deeper than 0.1 eV were 0.4 eV from measured ones on average, and anion vacancies' 0.6 eV; formation energies were 0.5 eV off for Schottky and Frenkel pairs, nearly all in halides, and a like calculation of neutral oxygen vacancies was 0.8 eV off."}, "notes": ["Charges from +4 to +2 were calculated, in a supercell of 64 atoms whose images lie 10.1 Å apart. There, at one mean-value k-point, away from Γ, VASP relaxed ten defect structures with PBEsol, and then, with r²SCAN, the best at each charge that the defect held. A relaxation stops, often at its first step in the second functional, once it is predicted to gain under 4 meV more in the first or 8 meV in the second, and that gain is counted. One that runs out of steps may have up to 50 meV left. The size correction (after Kumagai and Oba) uses a static permittivity of 10.7 to 12.7 by axis.", "Only the nearest neighbours are listed, so longer bonds may be left out.", "The remaining notes are on the crystal's structure and ground state.", "r²SCAN binds monovalent Cu in oxides too weakly against divalent Cu and the metal, by about 0.1 eV for each Cu atom in our test against measurement. So it makes Cu₂O unstable against CuO and Cu, though the real one is stable.", "r²SCAN puts Cu's and Ag's filled d levels too high, so such a compound's gap is typically 0.8 to 1.5 eV too narrow, and can close."], "caution": "Some of these results are doubtful; see the notes after them.", "values": {"host_band_gap_eV": 1.1, "stable_charges": [2, 1], "further_charges_may_be_stable": true, "transition_levels": [{"charges": "+2/+1", "above_valence_band_eV": null, "below_conduction_band_eV": null}], "formation_energy_with_fermi_level_at_valence_band_top_eV": {"+2": 0.46, "+1": null}, "formation_energy_with_fermi_level_in_mid_gap_eV": 1.56, "growth_for_these_energies": {"favours_the_defect": "most", "chemical_potentials_from_elements_at_0_K_eV": {"As": -1.56, "Cu": -0.65}, "in_equilibrium_with": ["the phases into which the crystal would decompose, in its place", "elemental Ag", "solid AgCu₄(AsO₄)₃ from the Materials Project", "solid Ag₃AsO₄ (structure by analogy)", "solid AgAsO₃ from the Materials Project"]}, "opposite_growth": {"chemical_potentials_from_elements_at_0_K_eV": {"As": -1.66, "Cu": -0.65}, "in_equilibrium_with": ["the phases into which the crystal would decompose, in its place", "elemental Ag", "O₂ gas at 1000 K and 1 bar", "solid AgCu₄(AsO₄)₃ from the Materials Project", "solid Ag₃AsO₄ (structure by analogy)"], "adds_to_formation_energy_eV": 0.09}}, "structure": {"cell": {"a": 4.998, "b": 5.058, "c": 5.294, "alpha": 63.7, "beta": 64.95, "gamma": 85.22}, "sites": [["Ag", "1a", 0, 0, 0], ["Ag", "1a", 0.1661, 0.7502, 0.5344], ["Cu", "1a", 0.3814, 0.6061, 0.9755], ["As", "1a", 0.7407, 0.3126, 0.4837], ["O", "1a", 0.0924, 0.2628, 0.2618], ["O", "1a", 0.5272, 0.9908, 0.6308], ["O", "1a", 0.6147, 0.5976, 0.2576], ["O", "1a", 0.753, 0.3794, 0.7667]], "relaxed_in": "r²SCAN", "starting_structure": "a calculated one from the Alexandria database"}, "ground_state": {"method": "r²SCAN", "program": "our DFT code", "energy_above_hull_meV_per_atom": 71, "magnetic_order": "none"}, "notes_on_the_results": {"notes": ["Aligned by the mean electrostatic potential, HSE06's valence-band top lies 0.74 eV below r²SCAN's, and its conduction-band bottom 0.04 eV above r²SCAN's, whose gap is 0.31 eV with the supercell's settings. Unless it is said below, a deep level stays put while those edges move, so its depth changes by that edge's shift.", "The level (+2/+1) isn't settled: at a charge of +1, no state was found that holds its electron, but with a calculated band mass of 1.1 free-electron masses that would be bound too tightly for a hydrogen-like model. It isn't known whether the defect can turn negative.", "At a charge of +2, it has 4 O at 1.84 to 2.14 Å, where Cu had 4 O at 1.90 to 2.24 Å.", "These energies put the crystal 71 meV per atom above its competing phases of other formulas, so it is taken as level with them, which narrows the chemical potentials' range or fixes them.", "These further numbers aren't settled. With a calculated band mass of 1.1 free-electron masses, a hydrogen-like model would bind the electron at a charge of +1 by roughly 0.45 eV, though it doesn't hold for so tight an orbit.", "Whether a charge more negative than +1 is stable isn't known, since that turns on an energy that this method can't give.", "These numbers aren't settled, and are only for information. With the Fermi level at the valence-band top, the formation energy came out at 1.31 eV or less at a charge of +1 and 2.29 eV or less at 0. A bound isn't a run's energy, but that of the next charge with a weakly bound carrier added.", "O₂ is taken as no richer than at 1000 K and 1 bar, and all else is at 0 K. No growth is in equilibrium with so unstable a crystal. Its own atoms' chemical potentials are on average 0.07 eV higher than those that are used, and one element's may be many times that, which would shift the formation energies, but not the levels."]}, "run_times": {"this_property": ["Our DFT code, r²SCAN single point (8 atoms, 100 k-points): 7 s on 4 vCPUs (Intel Xeon 6975P-C).", "Our DFT code, HSE06 single point with band energies (8 atoms, 150 k-points, bands at 2 k-points): 2.1 min on 16 vCPUs (AMD EPYC).", "Our DFT code, r²SCAN single point with band energies (8 atoms, 180 k-points, bands at 4 k-points): 24 s on 4 vCPUs (Intel Xeon 6975P-C).", "Our DFT code, r²SCAN DFPT Γ-point phonons, permittivity and Born charges with their ground state (8 atoms, 216 k-points, further k-points of its own for the field's response): 1.9 min on 16 vCPUs (AMD EPYC).", "pydefect, finite-size charge corrections, 11 runs: 2 s each on 4 vCPUs, summing to 22 s.", "Its runs, timed or not, include those on the perfect crystal, and any on an element, but not those behind its hull of competing phases."]}}